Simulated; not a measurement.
{"formula": "Tl4InCl5", "space_group": "I4", "property": "refractive index and optical absorption", "method": {"name": "r²SCAN+rVV10 by independent particles, moved to HSE06's gap, without excitons, local fields, phonons or spin–orbit coupling", "program": "dft", "known_error": "In our tests on 54 crystals with direct gaps over 1.2 eV, it missed the refractive index measured below the gap by 3% on average, while Abbe numbers were about a quarter too high, and absorption near the edge was often only half the measured."}, "notes": ["The onsets share the error of HSE06's gap. In our tests on ten halides of Tl or Pb, HSE06 without spin–orbit coupling missed the measured gap by 0.3 eV on average, either way.", "In our tests on five halides of Tl or Pb, HSE06's gap with the coupling was 0.4 to 1.0 eV narrower than the measured one.", "Coordinates of k are in the reciprocal axes of the conventional cell.", "The remaining notes are on the crystal's structure and ground state.", "Without spin–orbit coupling, the gap in r²SCAN+rVV10 of a halide of Tl or Pb is typically about 10% too narrow.", "With spin–orbit coupling a gap in r²SCAN+rVV10 is usually too narrow, so it needn't be nearer the real one than the gap without."], "caution": "Some of these results are doubtful; see the notes after them.", "values": {"refractive_index_at_long_wavelengths": 2.19, "electronic_permittivity": 4.78, "refractive_index_at_589_nm": 2.33, "refractive_index_at_589_nm_by_polarisation": {"across c": 2.33, "along c": 2.31}, "birefringence_at_long_wavelengths": 0.01, "birefringence_at_589_nm": 0.021, "abbe_number": 9.1, "onset_of_direct_absorption_at_1_per_μm_eV": 2.83, "onset_above_band_gap_eV": 0.0, "onset_of_direct_absorption_at_10_per_μm_eV": 3.5, "direct_absorption_at_589_nm_per_μm": 0, "efficiency_of_an_ideal_solar_cell_0.5_μm_thick_by_direct_absorption_percent": 6.6}, "structure": {"cell": {"a": 9.791, "c": 6.437}, "sites": [["Tl", "8c", 0.0971, 0.2876, 0], ["In", "2a", 0, 0, 0.4087], ["Cl", "2a", 0, 0, 0.817], ["Cl", "8c", 0.0881, 0.3018, 0.5034]], "relaxed_in": "r²SCAN+rVV10", "starting_structure": "a calculated one from the Alexandria database"}, "ground_state": {"method": "r²SCAN+rVV10", "program": "dft", "energy_above_hull_meV_per_atom": 43, "magnetic_order": "none"}, "notes_on_the_results": {"notes": ["Every transition is moved up by 0.44 eV, which makes the least direct gap 2.83 eV, as in HSE06. That is also its band gap.", "The transition across r²SCAN+rVV10's least direct gap, at the zone-boundary point k = (0.5, 0, 0.5), is allowed: its Kane energy 2|p|²/m is 1.68 eV, as a mean over polarisations (1.8 across c and 1.4 along c).", "Up to 10 eV, the mean ε₂, smoothed by 0.1 eV, has peaks of 1.3 at 3.1 eV and 7.4 at 6.1 eV.", "Sunlight (AM1.5G) offers 2.9 mA/cm² above the band gap of 2.83 eV, of which a film 500 nm thick on a mirror, with no reflection at its front, absorbs 2.8. With only the radiative loss of a perfect absorber with that gap, a film's efficiency would be 6.6%.", "Spin–orbit coupling, which is left out, narrows the least direct gap by 0.16 eV, and may move the onsets by as much. The Abbe number would be lower, with the edge so near to blue light.", "The remaining notes are on the crystal's structure and ground state.", "The crystal's relaxation moved far from the starting structure."]}, "run_times": {"this_property": ["HSE06 single point with band energies (10 atoms, 45 k-points, bands at 3 k-points): 30 s on 16 vCPUs (Intel Xeon).", "r²SCAN+rVV10 single point with independent-particle optics (10 atoms, 48 k-points, 12-point k-mesh for the optics, 105 bands, k·p interpolation between the k-points): 88 s on 4 vCPUs (Intel Xeon).", "r²SCAN+rVV10 single point with independent-particle optics (10 atoms, 48 k-points, 1 k-point for the optics, 20 empty bands): 83 s on 4 vCPUs (Intel Xeon).", "Together these used 19 vCPU-minutes."]}}